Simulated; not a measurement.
{"series": "A molecule breaks one of a surface atom's bonds (the etchant: HF; the proton's relay: H₂O; the surface: Si(100)-(2×1), with one H on each dimer atom; the site: 1; the bond: to *Si (a back bond); the atom's bonds to the solid: 3)", "what_changes": "the atom's end groups", "about": "These values are gathered from the members' own records, and the series may have further members that aren't given here. A pair of members is compared in the methods that have both. The methods disagree on it if two put it in opposite orders, each by more than any stated margin, and it's otherwise too close to tell if one is within that margin. Signs are counted likewise. A percentage is null where the mean size is within the margin. Agreement between methods doesn't show that they're right.", "quantities": [{"quantity": "the adsorption energy, in eV", "methods_and_checks": ["Plane-wave PAW DFT on slabs in the DFT code, with no zero-point terms. A learned potential proposed the structures, r²SCAN+rVV10 converged them, and any other method is a single point on those. Where 17 saddles from the same search were set against experiments, mostly for small molecules on silicon and metals, r²SCAN+rVV10's energy from the gas was off by 0.38 eV on average (70% of their mean size), and too low in 16. Against seven measured activation energies of eliminations from silanes, halodisilanes and germanes in the gas, r²SCAN+rVV10 with zero-point terms was off by 0.18 eV on average (8%), and missed our mark on the changes between like reactions (0.28 eV off, or about 100% of their mean size). On those molecules ωB97M-V (7%) and CCSD(T) (5%) met our marks. The highest step of one atom's removal didn't predict the measured activation energies of eight whole etches of Si and SiO₂, and missed our mark. Three of those, all by halogens or their atoms, had a stage for which no path to a stable product was found, and the other five were off by 0.8 eV on average (about 80%). RPBE has no dispersion term, so can put a state that dispersion binds, as it does a large adsorbed molecule, far too high. The methods' agreement is therefore also counted without it. A value “on a cluster” is a hybrid's on the slab, corrected to the named method on a cluster that is cut from it, and so isn't independent of that hybrid's."], "members": [{"member": "F", "note": "Its own record lists a doubt. Its path starts with one bond already parted, for which no saddle was located.", "r²SCAN+rVV10": -0.91, "CCSD(T) on a cluster": -0.8, "HSE06-D3(BJ)": -0.81, "rev-vdW-DF2": -0.83, "RPBE": -0.28, "ωB97M-V": -0.86}, {"member": "H", "note": "Its own record lists a doubt.", "r²SCAN+rVV10": -0.78, "CCSD(T) on a cluster": -0.68, "HSE06-D3(BJ)": -0.68, "rev-vdW-DF2": -0.67, "RPBE": -0.05, "ωB97M-V": -0.74}], "agreement": {"margin": 0.03, "all methods but CCSD(T) on a cluster and RPBE": {"on_each_member's_sign": {"agree": 2, "disagree": 0}, "on_each_pair's_order": {"agree": 1, "disagree": 0}}, "all methods": {"on_each_member's_sign": {"agree": 2, "disagree": 0}, "on_each_pair's_order": {"agree": 1, "disagree": 0}}, "HSE06-D3(BJ) against r²SCAN+rVV10": {"on_each_member's_sign": {"agree": 2, "disagree": 0}, "on_each_pair's_order": {"agree": 1, "disagree": 0}, "mean_difference": 0.1, "mean_absolute_difference_as_percent_of_the_mean_size": 11.8, "mean_absolute_difference_in_changes_between_members_as_percent_of_their_mean_size": 0.0}, "rev-vdW-DF2 against r²SCAN+rVV10": {"on_each_member's_sign": {"agree": 2, "disagree": 0}, "on_each_pair's_order": {"agree": 1, "disagree": 0}, "mean_difference": 0.095, "mean_absolute_difference_as_percent_of_the_mean_size": 11.2, "mean_absolute_difference_in_changes_between_members_as_percent_of_their_mean_size": 23.1}, "ωB97M-V against r²SCAN+rVV10": {"on_each_member's_sign": {"agree": 2, "disagree": 0}, "on_each_pair's_order": {"agree": 1, "disagree": 0}, "mean_difference": 0.045, "mean_absolute_difference_as_percent_of_the_mean_size": 5.3, "mean_absolute_difference_in_changes_between_members_as_percent_of_their_mean_size": 7.7}, "CCSD(T) on a cluster against r²SCAN+rVV10": {"on_each_member's_sign": {"agree": 2, "disagree": 0}, "on_each_pair's_order": {"agree": 1, "disagree": 0}, "mean_difference": 0.105, "mean_absolute_difference_as_percent_of_the_mean_size": 12.4, "mean_absolute_difference_in_changes_between_members_as_percent_of_their_mean_size": 7.7}, "RPBE against r²SCAN+rVV10": {"on_each_member's_sign": {"agree": 2, "disagree": 0}, "on_each_pair's_order": {"agree": 1, "disagree": 0}, "mean_difference": 0.68, "mean_absolute_difference_as_percent_of_the_mean_size": 80.5, "mean_absolute_difference_in_changes_between_members_as_percent_of_their_mean_size": 76.9}}}, {"quantity": "the reaction energy, in eV", "methods_and_checks": ["Plane-wave PAW DFT on slabs in the DFT code, with no zero-point terms. A learned potential proposed the structures, r²SCAN+rVV10 converged them, and any other method is a single point on those. Where 17 saddles from the same search were set against experiments, mostly for small molecules on silicon and metals, r²SCAN+rVV10's energy from the gas was off by 0.38 eV on average (70% of their mean size), and too low in 16. Against seven measured activation energies of eliminations from silanes, halodisilanes and germanes in the gas, r²SCAN+rVV10 with zero-point terms was off by 0.18 eV on average (8%), and missed our mark on the changes between like reactions (0.28 eV off, or about 100% of their mean size). On those molecules ωB97M-V (7%) and CCSD(T) (5%) met our marks. The highest step of one atom's removal didn't predict the measured activation energies of eight whole etches of Si and SiO₂, and missed our mark. Three of those, all by halogens or their atoms, had a stage for which no path to a stable product was found, and the other five were off by 0.8 eV on average (about 80%). RPBE has no dispersion term, so can put a state that dispersion binds, as it does a large adsorbed molecule, far too high. The methods' agreement is therefore also counted without it. A value “on a cluster” is a hybrid's on the slab, corrected to the named method on a cluster that is cut from it, and so isn't independent of that hybrid's."], "members": [{"member": "F", "note": "Its own record lists a doubt.", "r²SCAN+rVV10": -0.87, "CCSD(T) on a cluster": -0.79, "HSE06-D3(BJ)": -0.64, "rev-vdW-DF2": -0.74, "RPBE": -0.33, "ωB97M-V": -0.89}, {"member": "H", "note": "Its own record lists a doubt. It's to the lowest product found. The path's own is -0.51 eV in r²SCAN+rVV10. ", "r²SCAN+rVV10": -0.63, "CCSD(T) on a cluster": -0.53, "HSE06-D3(BJ)": -0.43, "rev-vdW-DF2": -0.55, "RPBE": -0.17, "ωB97M-V": -0.65}], "agreement": {"margin": 0.03, "all methods but CCSD(T) on a cluster and RPBE": {"on_each_member's_sign": {"agree": 2, "disagree": 0}, "on_each_pair's_order": {"agree": 1, "disagree": 0}}, "all methods": {"on_each_member's_sign": {"agree": 2, "disagree": 0}, "on_each_pair's_order": {"agree": 1, "disagree": 0}}, "HSE06-D3(BJ) against r²SCAN+rVV10": {"on_each_member's_sign": {"agree": 2, "disagree": 0}, "on_each_pair's_order": {"agree": 1, "disagree": 0}, "mean_difference": 0.215, "mean_absolute_difference_as_percent_of_the_mean_size": 28.7, "mean_absolute_difference_in_changes_between_members_as_percent_of_their_mean_size": 12.5}, "rev-vdW-DF2 against r²SCAN+rVV10": {"on_each_member's_sign": {"agree": 2, "disagree": 0}, "on_each_pair's_order": {"agree": 1, "disagree": 0}, "mean_difference": 0.105, "mean_absolute_difference_as_percent_of_the_mean_size": 14.0, "mean_absolute_difference_in_changes_between_members_as_percent_of_their_mean_size": 20.8}, "ωB97M-V against r²SCAN+rVV10": {"on_each_member's_sign": {"agree": 2, "disagree": 0}, "on_each_pair's_order": {"agree": 1, "disagree": 0}, "mean_difference": -0.02, "mean_absolute_difference_as_percent_of_the_mean_size": 2.7, "mean_absolute_difference_in_changes_between_members_as_percent_of_their_mean_size": 0.0}, "CCSD(T) on a cluster against r²SCAN+rVV10": {"on_each_member's_sign": {"agree": 2, "disagree": 0}, "on_each_pair's_order": {"agree": 1, "disagree": 0}, "mean_difference": 0.09, "mean_absolute_difference_as_percent_of_the_mean_size": 12.0, "mean_absolute_difference_in_changes_between_members_as_percent_of_their_mean_size": 8.3}, "RPBE against r²SCAN+rVV10": {"on_each_member's_sign": {"agree": 2, "disagree": 0}, "on_each_pair's_order": {"agree": 1, "disagree": 0}, "mean_difference": 0.5, "mean_absolute_difference_as_percent_of_the_mean_size": 66.7, "mean_absolute_difference_in_changes_between_members_as_percent_of_their_mean_size": 33.3}}}]}